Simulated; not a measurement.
{"title": "H₂O breaking the last Si–O back bond of (*O)Si(OH)₃, on amorphous Si₂N₂O with 1.7 NH₂, 3.4 OH and 3.4 NH per nm² (after 2 H₂O), at site 2", "sort": "cleavage of the last back bond", "process": "chemical etching, by neutral molecules or atoms in a vacuum, with no ions, light or solvent", "equation": "(*O)Si(OH)₃ + H₂O(g) → *OH + Si(OH)₄(g)", "notation": "A star marks an atom that is bound to the rest of the solid, a dot a dangling bond, and (g) one molecule or atom in the gas.", "surface": "amorphous Si₂N₂O with 1.7 NH₂, 3.4 OH and 3.4 NH per nm². On the reacting Si atom, OH took the place of NH₂. The surface had already been through (*N)(*O)₂Si(OH) + H₂O(g) → (*O)₂Si(OH)₂ + *NH. Then came (*O)₂Si(OH)₂ + H₂O(g) → (*O)Si(OH)₃ + *OH. Each earlier step gave the lowest such product that a search found, whatever its barrier. The values are those of this slab's site 2 alone, and a glass's other sites can differ widely, even with the same formula.", "molecules": ["H₂O, water"], "series": [{"series": "A molecule breaks one of a surface atom's bonds (the etchant: H₂O; the surface: amorphous Si₂N₂O with 1.7 NH₂, 3.4 OH and 3.4 NH per nm²; the site: 2; the bond: to *O (a back bond); the atom's end groups: (OH)₃; the atom's bonds to the solid: 1; the earlier steps: 2 × H₂O)", "what_changes": "the proton's relay", "here": "none"}, {"series": "A molecule breaks one of a surface atom's bonds (the etchant: H₂O; the proton's relay: none; the atom's end groups: (OH)₃; the atom's bonds to the solid: 1; the earlier steps: 2 × H₂O; the kind of bond: one to the solid)", "what_changes": "the surface and its site", "here": "amorphous Si₂N₂O with 1.7 NH₂, 3.4 OH and 3.4 NH per nm²; site 2; (*O)Si(OH)₃; bond to *O (a back bond)"}, {"series": "A molecule breaks one of a surface atom's bonds (the etchant: H₂O; the proton's relay: none; the surface: amorphous Si₂N₂O with 1.7 NH₂, 3.4 OH and 3.4 NH per nm²; the site: 2; the atom's end groups at first: (OH); the kind of bond: one to the solid; the earlier steps' gas: H₂O)", "what_changes": "the number of earlier steps on that atom, and where an atom has unlike bonds the one that breaks", "here": "2, (*O)Si(OH)₃, bond to *O (a back bond)"}], "method": {"slab": "The slab was cut from a glass that learned NEP potentials quenched from the melt, and that r²SCAN+rVV10 relaxed to zero stress. Its lower part is held, and the cut bonds there are capped with H. The learned PET-MAD-S 1.6 annealed both the glass and the slab's top, and r²SCAN+rVV10 then chose among several forms. For this record DFT relaxed all but the 43 held atoms of the slab's 120 (Si₃₅N₃₇H₂₇O₂₁), in a periodic cell of 10.92 by 10.79 Å at 90° (1.18 nm²) that is 27.5 Å high. The cell's sides and the held atoms' places were set beforehand, with our DFT code, another plane-wave PAW code.", "dft": "Plane-wave PAW DFT in VASP 6.6.1, with a cutoff of 500 eV, the Γ point alone, Gaussian smearing of 0.01 eV and a dipole correction. Each gas is one molecule in a box, at the same cutoff. The PAW datasets are VASP's H_GW, N_GW_new, O_GW_new and Si, whose projectors are applied in real space on slabs. Structures were converged on r²SCAN+rVV10's own forces, to 0.03 eV/Å unless a doubt says otherwise, by our optimiser, in which a learned potential only chooses the next point. Each energy is then a single point from a fresh start, with its total moment held at a whole number. Where a closed shell on a slab had orbitals that polarise easily, or a narrow gap, a start with opposed moments was tried too, and a triplet if that won, if the gap was narrow or, in r²SCAN+rVV10, if one atom had filled and empty levels close together. A molecule with a small gap was tried at other total moments. Other methods began from r²SCAN+rVV10's moments, and on a slab kept an open shell's total. The lowest state is given, and that search can miss a lower one. The values in HSE06-D3(BJ), rev-vdW-DF2 and RPBE are such single points on r²SCAN+rVV10's structures, and not those methods' own minima or saddles. RPBE has no dispersion term, so can put a state that dispersion binds, as it does a large adsorbed molecule, far too high. Short launches in RPBE start each run, seed its spins, and print the charges of r²SCAN+rVV10's orbitals, which they then hold still. Their energies and forces, of which VASP can warn, aren't used. HSE06's exact exchange is on VASP's coarser grid (PRECFOCK = Fast), which by an estimate puts about 1% of such cases off by 0.02 to 0.05 eV, or over 10% of a small value.", "search": "Paths were searched with the potential PET-MAD (PET-MAD-S 1.6, learned from r²SCAN without spin), with D3(BJ) added. From 1 choice of reacting atoms it relaxed 168 poses with the bonds half made, tried to climb from 18 of them to saddles, and drove the bonds from 16 other starts, and found 32 paths, repeats included. 6 of the lowest paths were then tried in DFT. The record gives one that runs downhill from the gas if there is one, and otherwise the lowest, preferring those without side reactions. Each saddle has a negative curvature in DFT, and was followed down on both sides. A lower path, or another reaction altogether, may exist. Any barrier between the gas and the path's start wasn't searched for in DFT. Beside those counts, a second search from 36 new starts, with another learned potential, offered DFT two further paths. The path that is given came from it. The lowest product was also sought by a second search, from new starts.", "zero_point_terms": "They are harmonic, from the vibrations of 12 atoms at and around the reacting bonds, with all the others held. DFT's are from central differences of 0.03 Å, which soften the turning of an X–H, so that a free H₂'s or HF's reads up to about 200i cm⁻¹. "}, "known_errors": ["Where 17 saddles from the same search were set against experiments, mostly for small molecules on silicon and metals, r²SCAN+rVV10's energy from the gas was off by 0.38 eV on average (70% of their mean size), and too low in 16. Against seven measured activation energies of eliminations from silanes, halodisilanes and germanes in the gas, r²SCAN+rVV10 with zero-point terms was off by 0.18 eV on average (8%), and missed our mark on the changes between like reactions (0.28 eV off, or about 100% of their mean size). On those molecules ωB97M-V (7%) and CCSD(T) (5%) met our marks. The highest step of one atom's removal didn't predict the measured activation energies of eight whole etches of Si and SiO₂, and missed our mark. Three of those, all by halogens or their atoms, had a stage for which no path to a stable product was found, and the other five were off by 0.8 eV on average (about 80%). These checks, and any counts of repeated searches, are from calculations in our DFT code, another code. The quickest 26 of 28 steps that were searched afresh in both codes had the same sort of outcome, though in one a search found only a part of the path. Their r²SCAN+rVV10 barriers and other energies differed by a mean 0.018 eV (under 2%), and by at most 0.05 eV but for two reaction energies (0.13 and 0.28 eV), whose searches probably found different products. The other 2 weren't compared.", "In a random 44 steps with a whole barrier, a harder search from another seed moved that by a mean 0.04 eV (3%), and lowered no highest saddle by over 0.05 eV, but in two it found only a barrier 0.3 or 0.5 eV (5 or 48%) higher. Of eight with a partial or stray path, it lowered one by 1.05 eV (75% of those barriers' mean). Of 11 with no barrier, it gave a saddle in one. ", "Energies are electronic ones, extrapolated to no smearing, with no zero-point, thermal or entropy terms and no spin–orbit coupling. They hold for this slab and coverage, and the slab's size wasn't varied for this case.", "A surface that earlier steps prepared may not be in its lowest form. "], "doubts": ["This is one patch of 1.2 nm² of one glass, whose sites differ from each other and from other patches'. Its top has tetrahedra that share an edge, which may be unusually reactive."], "reacting_bonds": {"mechanism_searched": "The reacting Si atom gains OH, and the O atom from which it parts gains H.", "site_and_mechanism": "directly", "bonds_to_form": ["Si84–O121", "O78–H122"], "bonds_to_break": ["O121–H122", "Si84–O78"]}, "outcome": "Two saddles were found on the path.", "values": [{"quantity": "barrier", "definition": "The energy of saddle 1 less that of the adsorbed complex. It's the path's largest rise from a minimum to a later saddle. The path itself starts 0.38 eV above the latter, and no barrier between those two was calculated.", "eV": {"r²SCAN+rVV10": 1.5, "HSE06-D3(BJ)": 1.57, "rev-vdW-DF2": 1.46, "RPBE": 1.67}, "agreement": "The slab's 3 methods with dispersion span 0.11 eV, or 7% of r²SCAN+rVV10's value.", "zero_point_term_to_add_eV": {"r²SCAN+rVV10": -0.06}}, {"quantity": "saddle's energy from the gas", "definition": "The energy of saddle 1 less that of the reactants apart. It's negative where the saddle lies below the gas's level.", "eV": {"r²SCAN+rVV10": 0.89, "HSE06-D3(BJ)": 1.03, "rev-vdW-DF2": 0.93, "RPBE": 1.52}, "agreement": "The slab's 3 methods with dispersion agree on the sign, and span 0.14 eV, or 16% of r²SCAN+rVV10's value. RPBE, without dispersion, has the same sign as r²SCAN+rVV10.", "zero_point_term_to_add_eV": {"r²SCAN+rVV10": 0.05}}, {"quantity": "reverse barrier", "definition": "The energy of saddle 1 less that of the path's end. It's the largest such rise on the way back from the path's end.", "eV": {"r²SCAN+rVV10": 1.1, "HSE06-D3(BJ)": 1.17, "rev-vdW-DF2": 1.09, "RPBE": 1.46}, "agreement": "The slab's 3 methods with dispersion span 0.08 eV, or 7% of r²SCAN+rVV10's value.", "zero_point_term_to_add_eV": {"r²SCAN+rVV10": -0.01}}, {"quantity": "adsorption energy", "definition": "The energy of the adsorbed complex less that of the reactants apart. It's negative where the gas binds, before it reacts. Only places near the reacting sites were searched.", "eV": {"r²SCAN+rVV10": -0.61, "HSE06-D3(BJ)": -0.54, "rev-vdW-DF2": -0.54, "RPBE": -0.15}, "agreement": "The slab's 3 methods with dispersion agree on the sign, and span 0.07 eV, or 11% of r²SCAN+rVV10's value. RPBE, without dispersion, has the same sign as r²SCAN+rVV10.", "zero_point_term_to_add_eV": {"r²SCAN+rVV10": 0.11}}, {"quantity": "reaction energy", "definition": "The energy of the products apart less that of the reactants apart. It's negative where the step releases energy. The surface after was relaxed from this path's end, and may not be in its lowest form.", "eV": {"r²SCAN+rVV10": 0.89, "HSE06-D3(BJ)": 0.95, "rev-vdW-DF2": 0.84, "RPBE": 0.27}, "agreement": "The slab's 3 methods with dispersion agree on the sign, and span 0.11 eV, or 12% of r²SCAN+rVV10's value. RPBE, without dispersion, has the same sign as r²SCAN+rVV10.", "zero_point_term_to_add_eV": {"r²SCAN+rVV10": 0.01}}, {"quantity": "reaction energy before anything leaves", "definition": "The energy of the path's end less that of the reactants apart.", "eV": {"r²SCAN+rVV10": -0.21, "HSE06-D3(BJ)": -0.14, "rev-vdW-DF2": -0.16, "RPBE": 0.06}, "agreement": "The slab's 3 methods with dispersion agree on the sign, and span 0.07 eV, or 33% of r²SCAN+rVV10's value. RPBE, without dispersion, has the opposite sign to r²SCAN+rVV10.", "zero_point_term_to_add_eV": {"r²SCAN+rVV10": 0.06}}, {"quantity": "desorption energy of what leaves", "definition": "The energy of the products apart less that of the path's end. It includes the surface's relaxation afterwards, and no barrier to it was searched for.", "eV": {"r²SCAN+rVV10": 1.1, "HSE06-D3(BJ)": 1.09, "rev-vdW-DF2": 1.0, "RPBE": 0.21}, "agreement": "The slab's 3 methods with dispersion agree on the sign, and span 0.10 eV, or 9% of r²SCAN+rVV10's value. RPBE, without dispersion, has the same sign as r²SCAN+rVV10.", "zero_point_term_to_add_eV": {"r²SCAN+rVV10": -0.05}}], "rate_constants": {"about": "log₁₀ of rates in s⁻¹ over one saddle at one site, by harmonic transition-state theory. Each takes its method's energies, and r²SCAN+rVV10's quantum vibrations of the atoms that the zero-point terms cover, with those under 50 cm⁻¹ raised to that. The spread is that of the methods with dispersion. It isn't the whole error, since tunnelling, other paths, anharmonic motion and the other atoms' entropy are left out. None is given where a barrier is too low for the theory, or from a molecule that the method binds by under 3kT. They haven't been checked against measurements, and aren't rates of growth or etching.", "tables": [{"of": "From the gas over saddle 1. It's for a free site and an ideal gas at 1 Torr, and holds while adsorbed molecules mostly desorb again. None is given where they would mostly fill the site.", "rates": [{"celsius": 25, "log10_per_second": {"r²SCAN+rVV10": -13.9, "HSE06-D3(BJ)": -16.2, "rev-vdW-DF2": -14.5, "RPBE": -24.4}, "spread_in_decades": 2.3}, {"celsius": 250, "log10_per_second": {"r²SCAN+rVV10": -7.4, "HSE06-D3(BJ)": -8.7, "rev-vdW-DF2": -7.7, "RPBE": -13.4}, "spread_in_decades": 1.3}, {"celsius": 600, "log10_per_second": {"r²SCAN+rVV10": -3.8, "HSE06-D3(BJ)": -4.6, "rev-vdW-DF2": -4.0, "RPBE": -7.4}, "spread_in_decades": 0.8}]}, {"of": "From the adsorbed complex over saddle 1. The molecule can desorb instead, so this doesn't rank gases by how readily they react.", "rates": [{"celsius": 25, "log10_per_second": {"r²SCAN+rVV10": -12.3, "HSE06-D3(BJ)": -13.6, "rev-vdW-DF2": -11.8, "RPBE": null}, "spread_in_decades": 1.8}, {"celsius": 250, "log10_per_second": {"r²SCAN+rVV10": -2.0, "HSE06-D3(BJ)": -2.7, "rev-vdW-DF2": -1.7, "RPBE": null}, "spread_in_decades": 1.0}, {"celsius": 600, "log10_per_second": {"r²SCAN+rVV10": 3.5, "HSE06-D3(BJ)": 3.1, "rev-vdW-DF2": 3.7, "RPBE": null}, "spread_in_decades": 0.6}]}, {"of": "Backwards from the path's end over saddle 1. The molecule can desorb instead, so this doesn't rank gases by how readily they react.", "rates": [{"celsius": 25, "log10_per_second": {"r²SCAN+rVV10": -7.0, "HSE06-D3(BJ)": -8.2, "rev-vdW-DF2": -6.8, "RPBE": -13.1}, "spread_in_decades": 1.4}, {"celsius": 250, "log10_per_second": {"r²SCAN+rVV10": 0.7, "HSE06-D3(BJ)": 0.0, "rev-vdW-DF2": 0.8, "RPBE": -2.8}, "spread_in_decades": 0.8}, {"celsius": 600, "log10_per_second": {"r²SCAN+rVV10": 4.8, "HSE06-D3(BJ)": 4.4, "rev-vdW-DF2": 4.8, "RPBE": null}, "spread_in_decades": 0.4}]}]}, "notes": ["A separate search over sites and conformers found no product of this equation alone that lies more than 0.05 eV below this path's."], "states": {"about": "All of these are r²SCAN+rVV10's, unless a key names another method. An atom's number is its place in the cell, and a bonded neighbour is any atom within about 1.3 times the sum of the covalent radii, which at a saddle can be a mere contact. Energies count from the surface before the step, with any arriving gas far away. An imaginary wavenumber is from DFT's curvature along a direction that the optimiser's model gave, so its size is roughly a lower limit. Stiff vibrations are the harmonic ones above 1300 cm⁻¹, of the atoms around the reacting bonds alone. A slab's gap and edges are those of the whole thin slab at its k-points, surface states and underside included, so they aren't the material's own. Where a molecule has no bound empty level, its LUMO is a state of its box. The dipole is the whole cell's, and is positive where its positive end is on top. Bader's charges are from VASP's smooth valence density, in basins that critic2 found, and in tests lay up to 0.23 e from those of our DFT code (about 6% of Si's, and 10% of H's). ", "in_order": [{"state": "the surface before the step", "is": "a minimum", "lengths_Å": {"Si84–O78": 1.62}, "stiff_vibrations_per_cm": [3582, 3770, 3852], "bonded_neighbours_Å": {"O78": "Si76 1.62, Si84 1.62", "Si84": "O118 1.62, O78 1.62, O115 1.63, O113 1.63"}, "bader_charges_e": {"O78": -1.64, "Si84": 3.23}, "gap_eV": {"r²SCAN+rVV10": 4.48, "HSE06-D3(BJ)": 5.28}, "band_edges_from_the_vacuum_eV": {"r²SCAN+rVV10": {"highest_filled": -5.84, "lowest_empty": -1.36}, "HSE06-D3(BJ)": {"highest_filled": -6.52, "lowest_empty": -1.23}}, "dipole_e_Å": -0.26, "angles_deg": {"Si84–O78–Si76": 146}}, {"state": "the arriving gas", "is": "a molecule of H₂O", "lengths_Å": {"O121–H122": 0.96}, "stiff_vibrations_per_cm": [1629, 3778, 3882], "bonded_neighbours_Å": {"O121": "H122 0.96, H123 0.96", "H122": "O121 0.96"}, "bader_charges_e": {"O121": -1.25, "H122": 0.62}, "homo_lumo_gap_eV": {"r²SCAN+rVV10": 7.19, "HSE06-D3(BJ)": 7.95}}, {"state": "the adsorbed complex", "is": "a minimum off the path, the lowest that was found with the gas whole, which may lie at another site", "energy_eV": -0.61, "lengths_Å": {"O121–H122": 0.98, "O121–H117": 1.72, "H122–N81": 2.0}, "stiff_vibrations_per_cm": [1651, 3329, 3523, 3605, 3791, 3822], "bonded_neighbours_Å": {"N81": "H101 1.01, Si63 1.73, Si82 1.74", "H117": "O115 0.99", "O121": "H123 0.96, H122 0.98", "H122": "O121 0.98"}, "bader_charges_e": {"N81": -2.03, "H117": 0.7, "O121": -1.3, "H122": 0.66, "sum over the atoms from the gas": 0.0}, "gap_eV": {"r²SCAN+rVV10": 4.49, "HSE06-D3(BJ)": 5.28}, "dipole_e_Å": -0.71}, {"state": "the path's start", "is": "a minimum", "energy_eV": -0.23, "lengths_Å": {"Si84–O121": 3.24, "O78–H122": 4.05, "O121–H122": 0.96, "Si84–O78": 1.62}}, {"state": "saddle 1", "is": "a saddle", "energy_eV": 0.89, "lengths_Å": {"Si84–O121": 1.83, "O78–H122": 1.1, "O121–H122": 1.37, "Si84–O78": 1.82}, "angles_deg": {"H122–O121–Si84": 76, "O78–Si84–O121": 74, "O121–H122–O78": 126, "Si84–O78–H122": 83}, "imaginary_wavenumber_per_cm": 721, "stiff_vibrations_per_cm": [2171, 3708, 3740, 3789, 3828], "bonded_neighbours_Å": {"O78": "H122 1.10, Si76 1.66, Si84 1.82", "Si84": "O118 1.65, O113 1.66, O115 1.69, O78 1.82, O121 1.83", "O121": "H123 0.96, Si84 1.83", "H122": "O78 1.10"}, "bader_charges_e": {"O78": -1.57, "Si84": 3.23, "O121": -1.4, "H122": 0.67}, "gap_eV": {"r²SCAN+rVV10": 4.44, "HSE06-D3(BJ)": 5.26}, "dipole_e_Å": -0.34}, {"state": "intermediate 1", "is": "a minimum", "energy_eV": 0.75, "lengths_Å": {"Si84–O121": 1.72, "O78–H122": 0.97, "O121–H122": 2.02, "Si84–O78": 1.92}}, {"state": "saddle 2", "is": "a saddle", "energy_eV": 0.78, "lengths_Å": {"Si84–O121": 1.69, "O78–H122": 0.97, "O121–H122": 2.09, "Si84–O78": 2.15}, "angles_deg": {"H122–O121–Si84": 84, "O78–Si84–O121": 76, "O121–H122–O78": 96, "Si84–O78–H122": 103}, "stiff_vibrations_per_cm": [3678, 3719, 3754, 3806, 3836], "bonded_neighbours_Å": {"O78": "H122 0.97, Si76 1.67, Si84 2.15", "Si84": "O118 1.65, O113 1.67, O115 1.68, O121 1.69, O78 2.15", "O121": "H123 0.96, Si84 1.69", "H122": "O78 0.97"}, "bader_charges_e": {"O78": -1.52, "Si84": 3.22, "O121": -1.43, "H122": 0.7}, "gap_eV": {"r²SCAN+rVV10": 4.45, "HSE06-D3(BJ)": 5.26}, "dipole_e_Å": -0.4}, {"state": "the path's end", "is": "a minimum", "energy_eV": -0.21, "lengths_Å": {"Si84–O121": 1.64, "O78–H122": 0.96, "O121–H122": 2.14, "Si84–O78": 3.71}, "stiff_vibrations_per_cm": [3177, 3764, 3775, 3804, 3851], "bonded_neighbours_Å": {"O78": "H122 0.96, Si76 1.61", "Si84": "O115 1.62, O118 1.63, O113 1.63, O121 1.64", "O121": "H123 0.96, Si84 1.64", "H122": "O78 0.96"}, "bader_charges_e": {"O78": -1.48, "Si84": 3.22, "O121": -1.47, "H122": 0.68}, "gap_eV": {"r²SCAN+rVV10": 4.46, "HSE06-D3(BJ)": 5.27}, "dipole_e_Å": -0.3}, {"state": "the surface after the step", "is": "a minimum", "lengths_Å": {"O78–H122": 0.96}, "stiff_vibrations_per_cm": [3765], "bonded_neighbours_Å": {"O78": "H122 0.96, Si76 1.63", "H122": "O78 0.96"}, "bader_charges_e": {"O78": -1.46, "H122": 0.66}, "gap_eV": {"r²SCAN+rVV10": 4.48, "HSE06-D3(BJ)": 5.29}, "band_edges_from_the_vacuum_eV": {"r²SCAN+rVV10": {"highest_filled": -6.07, "lowest_empty": -1.59}, "HSE06-D3(BJ)": {"highest_filled": -6.74, "lowest_empty": -1.46}}, "dipole_e_Å": -0.4}, {"state": "the leaving gas", "is": "a molecule of SiH₄O₄", "lengths_Å": {"Si84–O121": 1.63}, "stiff_vibrations_per_cm": [3854, 3857, 3859, 3865], "bonded_neighbours_Å": {"Si84": "O113 1.63, O115 1.63, O121 1.63, O118 1.63", "O121": "H123 0.96, Si84 1.63"}, "bader_charges_e": {"Si84": 3.23, "O121": -1.46}, "homo_lumo_gap_eV": {"r²SCAN+rVV10": 7.19, "HSE06-D3(BJ)": 7.91}}]}, "structures": {"about": "Positions in Å of the reacting groups and the atoms that hold them, with the vacuum along +z. The minima and saddles are r²SCAN+rVV10's. The slab is periodic in its plane, so two bonded atoms may be printed a cell apart.", "the path's start": "Si76 8.22 5.61 15.33; O78 7.65 4.30 16.10; Si84 8.20 3.35 17.30; O113 7.93 1.77 17.01; H114 7.02 1.47 16.86; O115 9.81 3.48 17.48; H117 10.30 2.64 17.39; O118 7.46 3.91 18.65; H120 7.85 3.63 19.48; O121 5.18 2.37 17.97; H122 4.33 2.82 17.88; H123 5.74 3.02 18.43", "saddle 1": "Si76 8.25 5.65 15.32; O78 7.53 4.36 16.10; Si84 7.85 3.19 17.45; O113 8.04 1.59 17.05; H114 7.25 1.11 16.77; O115 9.49 3.58 17.42; H117 10.09 2.83 17.45; O118 7.50 3.71 18.98; H120 8.29 3.94 19.48; O121 6.05 3.10 17.12; H122 6.49 4.08 16.27; H123 5.52 3.41 17.86", "saddle 2": "Si76 8.19 5.60 15.31; O78 7.38 4.33 16.02; Si84 7.66 2.89 17.59; O113 8.03 1.33 17.13; H114 7.28 0.78 16.88; O115 9.22 3.51 17.40; H117 9.89 2.82 17.31; O118 7.43 3.30 19.17; H120 8.23 3.56 19.62; O121 6.01 2.79 17.25; H122 6.43 4.27 15.83; H123 5.48 3.10 17.99", "the path's end": "Si76 8.22 5.62 15.33; O78 7.71 4.41 16.27; Si84 7.35 1.23 18.14; O113 8.02 0.22 17.06; H114 7.59 -0.58 16.69; O115 8.58 2.05 18.82; H117 9.40 2.11 18.32; O118 6.48 0.51 19.31; H120 6.97 0.13 20.04; O121 6.29 2.19 17.34; H122 7.16 3.65 16.05; H123 5.76 2.77 17.90"}, "run_times": ["relaxations with the learned potential PET-MAD and D3(BJ), 2 runs (114 to 120 atoms): 132 to 730 s each on 8 vCPUs (AMD EPYC).", "r²SCAN+rVV10 relaxation in VASP, with the learned potential PET-MAD choosing the steps, 20 runs (114 to 123 atoms): 206 to 821 s each on 32 vCPUs (AMD EPYC).", "r²SCAN+rVV10 single point in VASP, after a rough start in RPBE, 25 runs (114 to 123 atoms): 152 to 424 s each on 32 vCPUs (AMD EPYC, Intel Xeon).", "search for the lowest product with the learned potential PET-MAD and D3(BJ), 3 runs (117 to 123 atoms): 643 to 1,174 s each on 16 vCPUs (AMD EPYC).", "r²SCAN+rVV10 relaxation of a molecule in VASP, with the learned potential PET-MAD choosing the steps, 3 runs (3 to 9 atoms): 79 to 365 s each on 8 vCPUs (AMD EPYC).", "r²SCAN+rVV10 single point of a molecule in VASP, after a rough start in RPBE, 3 runs (3 to 9 atoms): 91 to 237 s each on 8 vCPUs (AMD EPYC).", "search for the step's paths with the learned potential PET-MAD and D3(BJ) (123 atoms): 2,401 s on 16 vCPUs (AMD EPYC).", "starts for a second search with the learned potential PET-MAD and D3(BJ) (123 atoms): 434 s on 8 vCPUs (AMD EPYC).", "searches for saddles and their ends with a learned potential, and not DFT (123 atoms): 53 s on one shared H100.", "single points on a second search's paths with the learned potential PET-MAD and D3(BJ) (123 atoms): 256 s on 4 vCPUs (AMD EPYC).", "r²SCAN+rVV10 search for saddles and their ends in VASP, with the learned potential PET-MAD choosing the steps (123 atoms): 8,671 s on 32 vCPUs (AMD EPYC).", "first guesses at the step's saddles with the learned potential PET-MAD and D3(BJ) (123 atoms): 451 s on 16 vCPUs (AMD EPYC).", "relaxations with a learned potential, and not DFT (114 atoms): 11 s on one shared H100.", "checks of the proposed structures with the learned potential PET-MAD and D3(BJ) (123 atoms): 97 s on 8 vCPUs (Intel Xeon).", "rev-vdW-DF2 single point of a molecule in VASP, after a rough start in RPBE, 2 runs (3 to 9 atoms): 38 to 68 s each on 8 vCPUs (AMD EPYC, Intel Xeon).", "RPBE single point of a molecule in VASP, after a rough start in RPBE, 2 runs (3 to 9 atoms): 19 to 33 s each on 8 vCPUs (AMD EPYC, Intel Xeon).", "HSE06-D3(BJ) single point of a molecule in VASP, after a rough start in RPBE, 2 runs (3 to 9 atoms): 25 to 37 s each on 8 vCPUs (AMD EPYC, Intel Xeon).", "rev-vdW-DF2 single point in VASP, after a rough start in RPBE, 6 runs (114 to 123 atoms): 157 to 235 s each on 16 vCPUs (AMD EPYC, Intel Xeon).", "RPBE single point in VASP, after a rough start in RPBE, 6 runs (114 to 123 atoms): 143 to 219 s each on 16 vCPUs (AMD EPYC, Intel Xeon).", "HSE06-D3(BJ) single point in VASP, after a rough start in RPBE, 6 runs (114 to 123 atoms): 286 to 484 s each on 32 vCPUs (AMD EPYC).", "r²SCAN+rVV10 force constants by finite differences in VASP, 6 runs (114 to 123 atoms): 708 to 9,352 s each on 32 vCPUs (AMD EPYC, Intel Xeon).", "r²SCAN+rVV10 force constants by finite differences in VASP, 2 runs (3 to 9 atoms): 425 to 2,512 s each on 8 vCPUs (AMD EPYC, Intel Xeon)."]}